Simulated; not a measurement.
{"formula": "CaAl2Si3O10·3H2O", "space_group": "Cc", "property": "spin–orbit splittings at the band edges", "method": {"name": "r²SCAN with spin–orbit coupling", "program": "dft", "known_error": "In our tests on 11 semiconductors with no atom heavier than tellurium, r²SCAN's split-off energies were typically 5% under the measured ones (in Carrier and Wei, arXiv:cond-mat/0403409), while its gaps are usually too narrow, and its spin splittings have had only one test against measurement (Sakano et al., arXiv:1205.3005)."}, "notes": ["The bands, and so the gap, were made self-consistent with spin–orbit coupling, with no atom moved.", "The remaining notes are on the crystal's structure and ground state.", "The gap in r²SCAN is typically 20 to 30% too narrow, by our tests."], "values": {"r²SCAN_gap_without_the_coupling_eV": 5.77, "r²SCAN_gap_with_the_coupling_eV": 5.77, "valence_top_at": "Γ", "conduction_bottom_at": "Γ", "valence_spin_splitting_meV": 0, "valence_spin_splitting_coefficient_α_eV_Å": "under 0.05", "conduction_spin_splitting_meV": 0, "conduction_spin_splitting_coefficient_α_eV_Å": "under 0.05"}, "structure": {"cell": {"a": 6.512, "b": 18.956, "c": 9.771, "beta": 109.06}, "sites": [["Ca", "4a", -0.0048, 0.1073, -0.0096], ["Al", "4a", 0.1829, 0.0327, 0.3736], ["Al", "4a", 0.269, 0.2121, 0.537], ["H", "4a", 0.0694, 0.4685, 0.3849], ["H", "4a", 0.0214, 0.3943, 0.3104], ["H", "4a", 0.3349, 0.3075, 0.2107], ["H", "4a", 0.3644, 0.2012, 0.982], ["H", "4a", 0.434, 0.2551, 0.3432], ["H", "4a", 0.4523, 0.1597, 0.127], ["Si", "4a", 0.0756, 0.0824, 0.6392], ["Si", "4a", 0.1035, 0.3798, 0.9363], ["Si", "4a", 0.3952, 0.3329, 0.7687], ["O", "4a", 0.0172, 0.2186, 0.4003], ["O", "4a", 0.0398, 0.0988, 0.255], ["O", "4a", 0.1085, 0.0503, 0.798], ["O", "4a", 0.1061, 0.021, 0.5296], ["O", "4a", 0.135, 0.4228, 0.3764], ["O", "4a", 0.1698, 0.3622, 0.7913], ["O", "4a", 0.2488, 0.145, 0.654], ["O", "4a", 0.3258, 0.3888, 0.0724], ["O", "4a", 0.333, 0.2959, 0.6121], ["O", "4a", 0.3195, 0.1729, 0.0501], ["O", "4a", 0.4064, 0.3045, 0.3138], ["O", "4a", 0.4596, 0.049, 0.4093], ["O", "4a", 0.4713, 0.1867, 0.4653]], "relaxed_in": "r²SCAN", "starting_structure": "a calculated one from the Materials Project"}, "ground_state": {"method": "r²SCAN", "program": "dft", "energy_above_hull_meV_per_atom": 8, "magnetic_order": "none"}, "notes_on_the_results": {"notes": ["Without the coupling, neither edge is a threefold level that lies clear of the other bands, so no split-off energy is given.", "Spins at the valence edge: the band's two branches lie within 1 meV of each other. Near Γ they have no splitting that is linear in k, or one with a coefficient under 0.05 eV Å. The fit gives about 0.005, which is too small to be resolved here.", "Spins at the conduction edge: the band's two branches lie within 1 meV of each other. Near Γ they have no splitting that is linear in k, or one with a coefficient under 0.05 eV Å."]}, "run_times": {"this_property": ["r²SCAN+SOC single point with band energies (50 atoms, 20 k-points, with a search for the band edges over many further k-points): 2.8 min on 16 vCPUs (AMD EPYC)."]}}